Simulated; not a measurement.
{"reaction": "Ga(nPr)Cl2 → GaCl2 + nPr", "what": "Loss of nPr from dichloro(propyl)gallium as a radical, in the gas", "ligands": {"nPr": "propyl"}, "about": "Each species is calculated as one uncharged molecule in vacuum, in its lowest form found, whatever its form in a real solid, liquid or vapour. Molecules are chosen to fill series, and some have never been made.", "series": ["Loss of nPr from M(nPr)Cl2 as a radical, in the gas", "Loss of X from GaCl2X as a radical, in the gas", "Loss of nPr from Ga(nPr)Z2 as a radical, in the gas"], "method": {"program": "The DFT code, in Gaussian basis sets, with all electrons and scalar relativity (X2C).", "structures": "Shapes, conformers and spins were searched with the learned potential OrbMol-v2. The lowest few of each spin were then relaxed in PBE0-D3(BJ), which also gave the harmonic vibrations. That used x2c-TZVPPall on C and H, and the energies' basis on other atoms.", "energies": "Single points on those structures, each with a search for lower electronic states, in x2c-TZVPPall (quadruple zeta from K on) with added diffuse functions, and with no counterpoise correction. Open shells are unrestricted, and so is a singlet where that lowers it. Each species has the spin that is lowest in ωB97M-V, which is the main method. ωB97M(2) is a double hybrid.", "CCSD(T)": "On restricted Hartree–Fock orbitals, in x2c-TZVPPall, plus MP2's change on going to x2c-QZVPPall with added diffuse functions. Hf to Hg instead have cc-pwCVTZ-PP and cc-pwCVQZ-PP, with core potentials. The valence is correlated, with any shells just under it, and the rest is frozen. It isn't extrapolated to a complete basis.", "thermal_terms": "An ideal gas at 1 bar, of rigid rotors with PBE0-D3(BJ)'s unscaled harmonic vibrations. The entropy of modes under about 100 cm⁻¹ is damped by Grimme's formula. Only one conformer counts, so entropies and free energies of floppy molecules are rough. All the methods share these terms, and the spin–orbit shift.", "charges_and_bond_orders": "Intrinsic charges and spin populations come from the DFT code's own form of intrinsic atomic orbitals, and bond orders are Wiberg–Mayer indices in similar orbitals.", "spin_orbit_coupling": "Only degenerate radicals' first-order lowering is counted, from their PBE0 orbitals, or for a free atom from the DFT code's built-in PBE atom."}, "check_against_measurements": "This reaction counts as unchecked, as the check had too few cases like it. On 36 measured main-group bond enthalpies (nearly all to H, halogens or alkyls, and none of them to Ga or In), ωB97M-V is off by a mean of 10 kJ/mol (3.1%), and passes the marks that were set beforehand.", "check_of_the_search": "Of 139 random reactions that were searched again, with 2.5 times the effort and other random starts, 0 of 263 species and 2 of 32 saddles came out over 4 kJ/mol lower. The largest fall in a barrier was 41 kJ/mol (13%). The reaction enthalpies moved by a mean of 0.1 kJ/mol (0.04%). That leaves out 1 whose repeat hadn't ended.", "products_less_reactants": {"enthalpy_at_298_K_kJ_per_mol": {"ωB97M-V": 301.8, "PBE0-D3(BJ)": 291.0, "r²SCAN-D4": 276.7, "ωB97M(2)": 309.4, "CCSD(T)": 310.6}, "agreement": "The 5 values agree on its sign. They span 34 kJ/mol, or 11% of ωB97M-V's.", "its_parts_kJ_per_mol": {"ωB97M-V electronic energy": 314.8, "spin–orbit shift": 0.0, "PBE0-D3(BJ) zero-point energy": -15.6, "heating to 298 K": 2.6}, "PBE0-D3(BJ)_entropy_at_298_K_J_per_mol_K": 183, "ωB97M-V_Gibbs_energy_at_1_bar_kJ_per_mol": {"298 K": 247, "500 K": 208, "700 K": 170}, "D3(BJ)_dispersion's_part_of_PBE0's_value_kJ_per_mol": 10.9}, "the_broken_bond_in_PBE0-D3(BJ)": {"ligand": "nPr", "distances_Å": {"Ga–C": 1.945}, "bond_order": 0.88, "relaxed_force_constant_N_per_m": 234, "ligand's_intrinsic_charge_e": -0.19, "ligand's_Bader_charge_e": -0.27, "electronic_energy_to_part_the_unrelaxed_fragments_kJ_per_mol": 334, "their_relaxation_afterwards_kJ_per_mol": {"the rest": -2, "the ligand": -29}}, "ceilings_on_the_rate": {"method": "A rough ceiling, as no path was searched: the equilibrium constant, times the rate at which the two products would rejoin if every collision of hard spheres 5 Å across did so, and at most kT/h. A barrier to rejoining, a change of spin or the need to line up makes the real rate lower, perhaps by powers of ten. It's the forward rate alone, in the high-pressure limit, so a small molecule at a reactor's pressure can be far slower, and a surface far faster. The rates aren't checked against measurements, and an error of 10 kJ/mol changes one 8-fold at 300 °C. The methods share their entropies, whose error can be tenfold too, and isn't in the spread.", "200 °C": {"log10_of_the_rate_per_s": {"ωB97M-V": -13.8, "PBE0-D3(BJ)": -12.6, "r²SCAN-D4": -11.0, "ωB97M(2)": -14.6, "CCSD(T)": -14.7}, "spread_across_methods_in_powers_of_ten": 3.7, "in_ωB97M-V": {"set_by": "the products' parting", "ΔH_kJ_per_mol": 301, "log10_of_the_prefactor_of_exp(−ΔH/RT)_per_s": 19.5}}, "300 °C": {"log10_of_the_rate_per_s": {"ωB97M-V": -7.9, "PBE0-D3(BJ)": -6.9, "r²SCAN-D4": -5.6, "ωB97M(2)": -8.6, "CCSD(T)": -8.7}, "spread_across_methods_in_powers_of_ten": 3.1, "in_ωB97M-V": {"set_by": "the products' parting", "ΔH_kJ_per_mol": 300, "log10_of_the_prefactor_of_exp(−ΔH/RT)_per_s": 19.5}}, "400 °C": {"log10_of_the_rate_per_s": {"ωB97M-V": -3.8, "PBE0-D3(BJ)": -3.0, "r²SCAN-D4": -1.9, "ωB97M(2)": -4.4, "CCSD(T)": -4.5}, "spread_across_methods_in_powers_of_ten": 2.6, "in_ωB97M-V": {"set_by": "the products' parting", "ΔH_kJ_per_mol": 299, "log10_of_the_prefactor_of_exp(−ΔH/RT)_per_s": 19.4}}}, "species": [{"species": "Ga(nPr)Cl2", "name": "dichloro(propyl)gallium", "formula": "C3H7Cl2Ga", "spin": "singlet", "starts_relaxed": {"by the learned potential": 32, "by DFT, until clearly higher": 2}, "in_PBE0-D3(BJ)": {"bonds_to_the_centre": [{"ligand": "nPr", "count": 1, "distances_Å": {"Ga–C": 1.945}, "bond_order": 0.88, "relaxed_force_constant_N_per_m": 234, "ligand's_intrinsic_charge_e": -0.19}, {"ligand": "Cl", "count": 2, "distances_Å": {"Ga–Cl": 2.138}, "bond_order": 0.96, "relaxed_force_constant_N_per_m": 230, "ligand's_intrinsic_charge_e": -0.33}], "angles_degrees": {"C–Ga–Cl": [122, 125], "Cl–Ga–Cl": [114]}, "centre's_charge_e": {"intrinsic": 0.83, "Bader": 1.46}, "dipole_moment_D": 3.33, "highest_filled_level_eV": -8.38, "orbital_gap_eV": 7.24, "zero_point_energy_kJ_per_mol": 252.6, "entropy_at_298_K_J_per_mol_K": 406, "strongest_harmonic_infrared_bands_[cm⁻¹,km/mol]": [[426, 103], [578, 23], [3040, 32], [3101, 31], [3128, 23]], "atoms_Å": "Ga 0.000 0.000 0.000; C -0.552 1.730 -2.770; C 0.094 2.423 -1.583; C -0.404 1.887 -0.248; H -0.214 2.155 -3.716; H -1.640 1.815 -2.732; H -0.300 0.664 -2.791; H -0.111 3.497 -1.632; H 1.181 2.316 -1.644; H -1.486 2.000 -0.145; H 0.053 2.413 0.596; Cl 1.778 -0.885 -0.791; Cl -1.220 -1.363 1.096"}}, {"species": "GaCl2", "name": "gallium dichloride", "formula": "Cl2Ga", "spin": "doublet", "⟨S²⟩_in_ωB97M-V": 0.754, "starts_relaxed": {"by the learned potential": 8, "by DFT, until clearly higher": 3}, "in_PBE0-D3(BJ)": {"bonds_to_the_centre": [{"ligand": "Cl", "count": 2, "distances_Å": {"Ga–Cl": 2.154}, "bond_order": 1.04, "relaxed_force_constant_N_per_m": 208, "ligand's_intrinsic_charge_e": -0.29}], "angles_degrees": {"Cl–Ga–Cl": [119]}, "centre's_charge_e": {"intrinsic": 0.58, "Bader": 1.1}, "centre's_intrinsic_spin_population": 0.69, "dipole_moment_D": 1.74, "highest_filled_level_eV": -7.15, "orbital_gap_eV": 2.98, "zero_point_energy_kJ_per_mol": 5.3, "entropy_at_298_K_J_per_mol_K": 302, "strongest_harmonic_infrared_bands_[cm⁻¹,km/mol]": [[113, 4], [363, 22], [412, 102]], "atoms_Å": "Ga 0.000 0.000 0.000; Cl -2.016 -0.518 0.554; Cl 1.107 -1.304 -1.309"}}, {"species": "nPr", "name": "propyl radical", "formula": "C3H7", "smiles": "[CH2]CC", "spin": "doublet", "⟨S²⟩_in_ωB97M-V": 0.753}], "run_times": ["search over shapes, conformers and spins, with the learned potential OrbMol-v2, 3 runs (3 to 13 atoms): 12 to 52 s each on 4 vCPUs (AMD EPYC).", "PBE0-D3(BJ) relaxations and vibrations, in the DFT code (13 atoms): 136 s on 8 vCPUs (AMD EPYC).", "single points in four functionals, with PBE0's charges and bond orders, in the DFT code (13 atoms): 84 s on 8 vCPUs (AMD EPYC).", "PBE0-D3(BJ) relaxations and vibrations, in the DFT code, 2 runs (3 to 10 atoms): 15 to 71 s each on 4 vCPUs (AMD EPYC).", "single points in four functionals, with PBE0's charges and bond orders, in the DFT code, 2 runs (3 to 10 atoms): 21 to 35 s each on 4 vCPUs (AMD EPYC).", "CCSD(T) in a triple-zeta basis, and MP2 in a quadruple-zeta one, in the DFT code (13 atoms): 110 s on 16 vCPUs (AMD EPYC).", "CCSD(T) in a triple-zeta basis, and MP2 in a quadruple-zeta one, in the DFT code (3 atoms): 15 s on 4 vCPUs (AMD EPYC).", "CCSD(T) in a triple-zeta basis, and MP2 in a quadruple-zeta one, in the DFT code (10 atoms): 22 s on 8 vCPUs (AMD EPYC).", "PBE0-D3(BJ) single points of the two unrelaxed fragments, in the DFT code (3 atoms): 7 s on 4 vCPUs (AMD EPYC)."]}